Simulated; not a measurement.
{"formula": "Ti9C2O4", "space_group": "P-3c1", "property": "plasma frequency and Fermi velocity", "method": {"name": "r²SCAN", "program": "The DFT code and BoltzTraP2 26.3.1", "known_error": "In our tests on 28 metals, its plasma frequencies missed the measured ones by 13% in the median and were mostly too high, most of all in the magnets Fe and FeSn, at 1.7 and 2.6 times the measured."}, "notes": ["BoltzTraP2 interpolated the bands from 533 irreducible k-points. The sums over the Fermi surface are at 300 K, without spin–orbit coupling. The plasma frequency is Drude's, unscreened. All electrons are taken to have one mean free path λ, which isn't calculated. Correlations that make electrons heavier are left out."], "values": {"plasma_frequency_eV": 2.44, "rms_fermi_velocity_1e5_m_per_s": 2.44, "resistivity_times_mean_free_path_1e-16_ohm_m2": 21.3, "lowest_plasma_frequency_eV": 2.39, "highest_plasma_frequency_eV": 2.55, "resistivity_times_mean_free_path_along_best_axis_1e-16_ohm_m2": 19.3, "resistivity_times_mean_free_path_along_worst_axis_1e-16_ohm_m2": 22.6}, "structure": {"cell": {"a": 5.211, "c": 14.481}, "sites": [["Ti", "6f", 0.3242, 0, 0.25], ["Ti", "12g", 0.0047, 0.338, 0.5841], ["C", "4c", 0, 0, 0.1601], ["O", "4d", "1/3", "2/3", 0.1708], ["O", "4d", "1/3", "2/3", 0.4944]], "relaxed_in": "r²SCAN", "starting_structure": "a calculated one from the Alexandria database"}, "ground_state": {"method": "r²SCAN", "program": "dft", "energy_above_hull_meV_per_atom": 66, "magnetic_order": "none"}, "notes_on_the_results": {"notes": ["The plasma frequency is 2.39 eV in the ab plane and 2.55 along c, with a root mean square of 2.44. On their own k-mesh, these sums have 0.43 states per eV and atom at the Fermi level.", "The resistivity times λ is 22.6 × 10⁻¹⁶ Ω m² in the ab plane and 19.3 along c, with a harmonic mean of 21.3."]}, "run_times": {"this_property": ["r²SCAN single point with band energies, 7 runs (30 atoms, 144 k-points): from 16 s (bands at 31 k-points) to 89 s (bands at 533 k-points) on 16 vCPUs (AMD EPYC), summing to 6.7 min.", "BoltzTraP2, band interpolation and Boltzmann transport, 4 runs (30 atoms): from 2 s (12 bands, 31 irreducible k-points) to 7 s (12 bands, 533 irreducible k-points) on 4 vCPUs (AMD EPYC), summing to 14 s.", "Together these used 1.8 vCPU-hours."]}}